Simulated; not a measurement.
{"formula": "LaSbTe", "space_group": "Pnma", "property": "Mössbauer parameters", "of": {"nucleus": "121Sb"}, "method": {"name": "r²SCAN+rVV10", "program": "dft", "known_error": "In our tests its isomer shifts missed 16 measured ones by 0.5 mm/s on average, and its quadrupole couplings missed 83 measured ones of various elements, three of them Sb's, by 10% in the median."}, "notes": ["The parameters are for atoms at rest. Velocities are for the γ ray of 37.13 keV. The coupling is eQVzz, for the ground level's tabulated quadrupole moment Q of −543 mb (Stone, IAEA, INDC(NDS)-0833, 2021).", "The isomer shift is against InSb, from the density at the nucleus by a straight line that is fitted to the measured shifts of 16 sites. In our tests that line put InSb itself at +0.47 mm/s, and not at zero. How well it ranks similar crystals hasn't been tested.", "Spin–orbit coupling is left out, which can move the gradients at and beside Sb and Te. In our tests it moved some heavy elements' by next to nothing, and Bi's in Bi₂Se₃ by over half.", "The remaining notes are on the crystal's structure and ground state.", "Without spin–orbit coupling, a narrow gap in r²SCAN+rVV10 of a compound of Sb, Te, Hg or Tl can be too wide as well as too narrow."], "caution": "The crystal's structure or ground state is in some doubt; see the notes after the results.", "values": {"sites": {"Sb": {"isomer_shift_mm_per_s": -1.16, "quadrupole_coupling_mm_per_s": 18.03, "Vzz_1e21_V_per_m2": -41.1, "asymmetry": 0.25, "Vzz_axis": "at 89° to its shortest bond (to Sb)"}}}, "structure": {"cell": {"a": 8.095, "b": 4.362, "c": 10.679}, "sites": [["La", "4c", 0.2145, 0.25, 0.1569], ["Sb", "4c", 0.1039, 0.25, 0.4575], ["Te", "4c", 0.0891, 0.25, 0.8442]], "relaxed_in": "r²SCAN+rVV10", "starting_structure": "a calculated one from the Alexandria database"}, "ground_state": {"method": "r²SCAN+rVV10", "program": "dft", "energy_above_hull_meV_per_atom": 28, "magnetic_order": "none"}, "notes_on_the_results": {"notes": ["By Löwdin's projections, Sb's valence shell holds 1.66 s and 3.39 p electrons, of which the p orbital along the axis of Vzz holds 1.40 electrons, and the two across it 0.99 each on average. These counts move charge from anions to cations, so they compare only between sites with like neighbours, and to about 0.03 electron. In our tests such counts followed large changes of a gradient, but not always those of about 10%. In a few test crystals an s electron was worth about −19 mm/s of shift, and a p electron +1.", "The remaining notes are on the crystal's structure and ground state.", "The crystal lies 28 meV per atom above another structure of this formula, one from the Materials Project in space group P4/nmm."]}, "run_times": {"this_property": ["r²SCAN+rVV10 single point with electric field gradients (12 atoms, 120 k-points): 29 s on 4 vCPUs (AMD EPYC).", "r²SCAN+rVV10 single point (12 atoms, 120 k-points): 44 s on 4 vCPUs (AMD EPYC).", "Together these used 4.9 vCPU-minutes."]}}